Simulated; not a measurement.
{"formula": "Cu5Au", "space_group": "Amm2", "property": "electric field gradients and quadrupole couplings", "method": {"name": "r²SCAN", "program": "dft", "known_error": "These runs use's own PAW data, which differ from the ground state's."}, "notes": ["The gradients are for atoms at rest. Vzz is the tensor's principal value of largest size. A coupling is the size of eQVzz/h, for the isotope's tabulated quadrupole moment Q (Stone, IAEA, INDC(NDS)-0833, 2021). A site's number counts its element's sites in the structure's order.", "Spin–orbit coupling is left out, which can move the gradients at and beside Au. In our tests it moved some heavy elements' by next to nothing, and Bi's in Bi₂Se₃ by over half."], "caution": "Some of these results are doubtful; see the notes after them.", "structure": {"cell": {"a": 4.24, "b": 2.662, "c": 13.414}, "sites": [["Cu", "2a", 0, 0, 0], ["Cu", "2a", 0, 0, 0.319], ["Cu", "2a", 0, 0, 0.6591], ["Cu", "2b", 0.5, 0, 0.2063], ["Cu", "2b", 0.5, 0, 0.552], ["Au", "2b", 0.5, 0, 0.8804]], "relaxed_in": "r²SCAN", "starting_structure": "a calculated one from the Alexandria database"}, "values": {"sites": {"Cu1": {"Vzz_1e21_V_per_m2": -1.02, "asymmetry": 0.76, "isotope": "63Cu", "quadrupole_coupling_size_MHz": 5.41, "highest_NQR_line_MHz": 2.95}, "Cu2": {"Vzz_1e21_V_per_m2": -1.62, "asymmetry": 0.21, "isotope": "63Cu", "quadrupole_coupling_size_MHz": 8.63, "highest_NQR_line_MHz": 4.35}, "Cu3": {"Vzz_1e21_V_per_m2": null}, "Cu4": {"Vzz_1e21_V_per_m2": -0.81, "asymmetry": 0.0, "isotope": "63Cu", "quadrupole_coupling_size_MHz": 4.31, "highest_NQR_line_MHz": 2.16}, "Cu5": {"Vzz_1e21_V_per_m2": -0.8, "asymmetry": 0.56, "isotope": "63Cu", "quadrupole_coupling_size_MHz": 4.27, "highest_NQR_line_MHz": 2.25}, "Au": {"Vzz_1e21_V_per_m2": -10.2, "asymmetry": 0.0, "Vzz_axis": "along b (towards a neighbouring Au)", "isotope": "197Au", "quadrupole_coupling_size_MHz": 135, "highest_NQR_line_MHz": 67.4}}}, "ground_state": {"method": "r²SCAN", "program": "dft", "energy_above_hull_meV_per_atom": 49, "magnetic_order": "none"}, "notes_on_the_results": {"notes": ["In 10²¹ V/m², Vzz comes out as −0.24 (asymmetry 0.25) at Cu3. That isn't given as a value, since it changes much with the k-points.", "At Au, a coarser mesh of k-points changes the gradient by 5%.", "By Löwdin's projections in the DFT code, Au's d orbitals hold 9.73 electrons, and dxy + dx²−y² − (dxz + dyz)/2 − dz² is +0.03, with z along the axis of Vzz. These counts move charge from anions to cations, so they compare only between sites with like neighbours, and to about 0.03 electron. A positive imbalance makes Vzz more positive, but uneven p orbitals, which aren't counted, often outweigh it.", "The gradient at Au is less sure than the known error says. Those of linear gold(I) were 11 to 38% too small, and those of square-planar gold(III) up to 1.9 mm/s off, most of all where the measured one is near zero.", "At Cu1, Cu2, Cu4 and Cu5, a coarser mesh of k-points may change the gradient by up to a quarter, or by 0.04 × 10²¹ V/m² where it is small.", "The remaining notes are on the crystal's structure and ground state.", "Another structure of this formula, one from Alexandria in space group Cmmm, lies 40 meV per atom below the crystal."]}, "run_times": {"this_property": ["r²SCAN single point with electric field gradients (6 atoms, 5,500 k-points): 2.9 min on 4 vCPUs (Intel Xeon).", "r²SCAN single point with electric field gradients on a coarser k-mesh as a check (6 atoms, 2,496 k-points): 81 s on 4 vCPUs (Intel Xeon).", "r²SCAN single point (6 atoms, 1,120 k-points): 2.3 min on 4 vCPUs (Intel Xeon).", "Together these used 26 vCPU-minutes."]}}